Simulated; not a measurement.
{"formula": "Cu2HgSnSeS3", "space_group": "Cm", "property": "point defect", "of": {"defect": "Mg on Cu's site"}, "method": {"name": "r²SCAN supercell at one k-point, searched from several starting structures in PBEsol, corrected for its size, and set against HSE06's band edges", "program": "VASP 6.6.1, with our DFT code for the band edges and the permittivity, and pydefect 0.10.1 for the correction", "known_error": "Twenty donors' levels were 0.15 eV from measured ones on average, but the seven deeper than 0.1 eV were 0.4 off and the worst 1.4; formation energies were 0.5 eV off for Schottky and Frenkel pairs, nearly all in halides, and a like calculation of neutral oxygen vacancies was 0.8 eV off; those tests had no host whose gap r²SCAN closes."}, "notes": ["Charges from +1 to −1 were calculated, in a supercell of 48 atoms whose images lie 10.5 Å apart. There, at one mean-value k-point, away from Γ, VASP relaxed ten defect structures with PBEsol, and then, with r²SCAN, the best at each charge that the defect held. A relaxation stops, often at its first step in the second functional, once it is predicted to gain under 4 meV more in the first or 8 meV in the second, and that gain is counted. One that runs out of steps may have up to 50 meV left. The size correction (after Kumagai and Oba) uses a static permittivity of 14.2 to 17.0 by axis, from our DFT code's perturbation theory with r²SCAN. That functional gives this crystal next to no gap, so the permittivity is a rough one, from a coarse k-mesh that avoids the points of high symmetry.", "The remaining notes are on the crystal's structure and ground state.", "r²SCAN puts Cu's and Ag's filled d levels too high, so such a compound's gap is typically 0.6 to 1.1 eV too narrow, and can close."], "caution": "Some of these results are doubtful; see the notes after them.", "values": {"host_band_gap_eV": 0.62, "stable_charges": [1, 0], "further_charges_may_be_stable": true, "transition_levels": [{"charges": "+1/0", "above_valence_band_eV": 0.61, "below_conduction_band_eV": 0.01, "kind": "shallow donor"}], "formation_energy_with_fermi_level_at_valence_band_top_eV": {"+1": -0.09, "0": 0.53}, "formation_energy_with_fermi_level_in_mid_gap_eV": 0.22, "growth_for_these_energies": {"favours_the_defect": "most", "chemical_potentials_from_elements_at_0_K_eV": {"Mg": -2.82, "Cu": -0.25}, "in_equilibrium_with": ["the phases into which the crystal would decompose, in its place", "elemental Hg", "solid HgSe from the Materials Project", "solid SnS from the Materials Project", "solid Cu₃SnS₄ from Alexandria", "solid SnSe from the Materials Project", "solid Cu₂MgSn₃S₈ (structure by analogy)"]}}, "structure": {"cell": {"a": 7.993, "b": 7.996, "c": 6.811, "beta": 125.59}, "sites": [["Cu", "4b", 0, 0.2354, 0], ["Hg", "2a", 0.4927, 0, 0.4815], ["Sn", "2a", 0.9855, 0, 0.4834], ["Se", "2a", 0.3779, 0, 0.7762], ["S", "2a", 0.8892, 0, 0.7654], ["S", "4b", 0.351, 0.2607, 0.2053]], "relaxed_in": "r²SCAN", "starting_structure": "a calculated one from the Open Quantum Materials Database"}, "ground_state": {"method": "r²SCAN", "program": "our DFT code", "energy_above_hull_meV_per_atom": 26, "magnetic_order": "none"}, "notes_on_the_results": {"notes": ["Aligned by the mean electrostatic potential, HSE06's valence-band top lies 0.58 eV below r²SCAN's, and its conduction-band bottom 0.01 eV above r²SCAN's, whose gap is 0.04 eV with the supercell's settings. Since its bands meet or nearly do, r²SCAN's edges needn't be the same states as HSE06's, so whatever rests on them is rough. Spin–orbit coupling is left out, and may narrow that gap by up to a few tenths of an eV. Unless it is said below, a deep level stays put while those edges move, so its depth changes by that edge's shift.", "The level (+1/0) is shallow: no deeper state of its electron was found by a search that began in PBEsol, and a hydrogen-like model with a calculated band mass of 0.1 free-electron masses binds it by under 0.01 eV.", "At a charge of +1, it has 3 S at 2.43 Å and 1 Se at 2.53 Å, where Cu had 3 S at 2.30 Å and 1 Se at 2.45 Å.", "These energies put the crystal 26 meV per atom above its competing phases of other formulas, which is within the functional's error, so it is taken as level with them, which narrows the chemical potentials' range or fixes them.", "At a charge of −1 the extra electrons spread widely from each of the search's usual starting structures that settled in PBEsol, whose conduction band lies too low. So four distorted starting structures were relaxed again at a k-point where that band lies 0.25 eV higher. None gave a settled structure with those electrons localised in the gap. A DX centre isn't ruled out.", "With the Fermi level less than 0.09 eV above the valence-band top its energy is below zero, so it would form until it had pushed the Fermi level back.", "With so narrow a gap in r²SCAN the bands are far from parabolic, so the band mass is rough, and so is a shallow level's depth. Only the nearest neighbours are listed, so longer bonds may be left out."]}, "run_times": {"this_property": ["Our DFT code, r²SCAN single point (8 atoms, 60 k-points): 6 s on 4 vCPUs (AMD EPYC).", "Our DFT code, HSE06 single point with band energies, 2 runs (8 atoms, 80 k-points): 1.7 min (bands at 5 k-points) and 2.6 min (bands at 2 k-points) on 16 vCPUs (Intel Xeon).", "Our DFT code, HSE06 single point (8 atoms, 80 k-points): 80 s on 16 vCPUs (Intel Xeon).", "Our DFT code, r²SCAN single point with band energies (8 atoms, 5×5×5 k-mesh, bands at 4 k-points): 12 s on 4 vCPUs (AMD EPYC).", "Our DFT code, r²SCAN DFPT permittivity and Born charges with their ground state (8 atoms, 48 k-points): 3.1 min on 16 vCPUs (Intel Xeon).", "Our DFT code, r²SCAN DFPT Γ-point phonons with their ground state (8 atoms, 48 k-points): 11 min on 16 vCPUs (Intel Xeon).", "pydefect, finite-size charge corrections, 9 runs: 2 s each on 4 vCPUs (AMD EPYC), summing to 18 s.", "Its runs, timed or not, include those on the perfect crystal, and any on an element, but not those behind its hull of competing phases."]}}